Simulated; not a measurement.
{"formula": "CsB3O5", "space_group": "P2_12_12_1", "property": "an insulator's band gap by Slater's half-occupation idea, a semilocal stand-in for GW", "method": {"name": "the DFT-1/2 method, starting from the crystal as relaxed in r²SCAN", "program": "VASP 6.6.1; Quantum ESPRESSO 7.5 for the free atoms' tabulated potentials", "run_in": "PBEsol-1/2", "in_general": "Ferreira, Marques and Teles's method (2008) adds to PBEsol the change in an atom's potential on losing half an electron, cut off to give the widest gap. It is self-consistent, without spin–orbit coupling. Against Tran and Blaha's measured gaps (2017), ours average 0.3 eV too wide for 32 semiconductors (at worst 1.0), and too narrow for five wide-gap oxides (0.5), seven wide-gap halides (1.0), and copper(I) oxide and halides (0.9). Quantum ESPRESSO's atomic code gives that change in the potential, and VASP the levels. Our own scripts trim the change, add it to the PAW data, choose the shells and radii, and find the band edges.", "caveats": ["Its base functional and its rule for d shells were kept here partly because the alternatives overshot measured gaps further, and this crystal may have been among those compared."]}, "values": {"band_gap_in_PBEsol-1/2_in_eV": 8.73, "excess_of_the_least_direct_gap_over_the_band_gap_in_PBEsol-1/2_in_eV": 0.04}, "structure": {"cell": {"a": 6.047, "b": 8.48, "c": 9.599}, "sites": [["Cs", "4a", 0.0072, 0.2359, 0.1326], ["B", "4a", 0.0306, 0.9255, 0.8038], ["B", "4a", 0.071, 0.1472, 0.6445], ["B", "4a", 0.2364, 0.6275, 0.033], ["O", "4a", 0.0447, 0.7697, 0.7745], ["O", "4a", 0.0891, 0.5619, 0.944], ["O", "4a", 0.1277, 0.4804, 0.6026], ["O", "4a", 0.1682, 0.03, 0.7387], ["O", "4a", 0.2502, 0.2159, 0.5608]], "relaxed_in": "r²SCAN", "starting_structure": "a measured one from the Crystallography Open Database"}, "notes_on_the_results": {"notes": ["Band gap in PBEsol-1/2, by VASP, on the structure that r²SCAN gave: 8.73 eV, indirect, from a point near k = (0, 0.36, 0) to Γ. At their nearest, the two edges' k-points lie 0.27 Å⁻¹ apart. The least direct gap is 8.78 eV, at Γ. Here k is in the reciprocal axes of the conventional cell.", "In plain PBEsol, the valence top's projection on the atoms' orbitals is 96% O p. Half an electron was taken from O 2p.", "The radius was scanned on a coarser k-mesh, where plain PBEsol gives a gap of 5.44 eV. With O 2p's potential cut off at 1.24, 1.45 and 1.70 Å, the gap is 8.26, 8.77 and 8.02 eV, so 1.43 Å was taken, at the peak of a curve through those.", "With the correction, the projection is 95% O p at the valence top, and 62% Cs s and 28% O s at the conduction bottom. Only 36% of the bottom projects on the atoms' orbitals, so much of it lies outside their spheres, which those shares don't show.", "Band gap in r²SCAN itself, by our DFT code in the ground state: 6.13 eV, indirect, from a point near k = (0, 0.23, 0) to Γ."]}, "run_times": {"this_calculation": ["VASP, PBEsol-1/2 ground state and band-edge search, with the coarser runs that choose the correction (36 atoms, 24 k-points): 9.9 min on 16 vCPUs (Intel Xeon)."]}}